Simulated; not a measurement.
{"formula": "CaScO(BO3)", "space_group": "Pnma", "property": "Seebeck coefficient against doping and temperature", "of": {"carriers": "electrons"}, "method": {"name": "Boltzmann equation at a constant relaxation time, on HSE06's bands with spin–orbit coupling, as our own script fitted them to its levels and r²SCAN's", "program": "The DFT code and BoltzTraP2 26.3.1"}, "notes": ["BoltzTraP2 interpolated the bands from 86 k-points that symmetry leaves distinct, and misses further points near the edges by about 2 meV.", "Each mass is that of one parabolic band with as many electrons and the same conductivity or Seebeck coefficient.", "While one sign of carrier conducts, the coefficient depends on how the relaxation time changes with energy, and not on its length. The second set of values has scattering in proportion to the density of states, which in doped crystals missed measurements by more, nearly always falling short, and sometimes had the wrong sign.", "The highest power factor is sought among the dopings of 10¹⁷ to 10²¹ per cm³ that give the coefficient the carriers' own sign, and leave the Fermi level within 0.5 eV of the gap.", "Doping only moves the Fermi level in the static crystal's bands, which is crude at 10²¹ per cm³. Phonon drag and polarons are left out, and whether the crystal can be so doped or so heated isn't calculated.", "The remaining notes are on the crystal's structure and ground state.", "The gap in r²SCAN is typically 20 to 30% too narrow, by our tests."], "caution": "Some of these results are doubtful; see the notes after them.", "values": {"net_doping_per_cm3": [1e+18, 1e+19, 1e+20, 1e+21], "seebeck_coefficient_microvolt_per_K": {"300 K": [-638, -440, -246, -77], "600 K": [-707, -508, -311, -116], "900 K": [-745, -547, -348, -153]}, "seebeck_coefficient_with_scattering_by_density_of_states_microvolt_per_K": {"300 K": [-581, -383, -192, -60], "600 K": [-669, -471, -274, -92], "900 K": [-712, -514, -316, -121]}, "seebeck_coefficient_by_axis_microvolt_per_K": {"a": {"300 K": [-605, -407, -207, 2], "600 K": [-664, -465, -267, -80], "900 K": [-729, -530, -334, -159]}, "b": {"300 K": [-648, -450, -258, -86], "600 K": [-715, -516, -318, -120], "900 K": [-748, -550, -352, -153]}, "c": {"300 K": [-593, -395, -197, 3], "600 K": [-656, -458, -260, -73], "900 K": [-716, -518, -321, -143]}}, "conductivity_over_relaxation_time_1e18_per_ohm_m_s": {"300 K": [0.012, 0.12, 1.1, 8.7], "600 K": [0.0084, 0.084, 0.82, 6.6], "900 K": [0.0061, 0.061, 0.6, 5.0]}, "conductivity_over_relaxation_time_by_axis_1e18_per_ohm_m_s": {"a": {"300 K": [0.0029, 0.029, 0.27, 1.2], "600 K": [0.0015, 0.015, 0.14, 0.81], "900 K": [0.00093, 0.0093, 0.09, 0.66]}, "b": {"300 K": [0.027, 0.27, 2.7, 23], "600 K": [0.022, 0.22, 2.1, 18], "900 K": [0.016, 0.16, 1.6, 13]}, "c": {"300 K": [0.0045, 0.045, 0.41, 1.6], "600 K": [0.0022, 0.021, 0.2, 1.1], "900 K": [0.0013, 0.013, 0.12, 0.87]}}, "fermi_level_above_the_conduction_band_bottom_eV": {"300 K": [-0.13, -0.07, -0.01, 0.09], "600 K": [-0.32, -0.2, -0.08, 0.07], "900 K": [-0.54, -0.36, -0.17, 0.02]}, "conductivity_mass_in_electron_masses": {"300 K": [2.4, 2.4, 2.5, 3.2], "600 K": [3.4, 3.4, 3.4, 4.3], "900 K": [4.6, 4.6, 4.7, 5.7]}, "seebeck_mass_in_electron_masses": {"300 K": [3.1, 3.1, 3.1, 2.7], "600 K": [2.6, 2.6, 2.6, 2.1], "900 K": [2.3, 2.3, 2.3, 2.1]}, "highest_power_factor_over_relaxation_time_1e10_W_per_m_K2_s": {"300 K": 8.3, "600 K": 11, "900 K": 12}, "doping_at_that_power_factor_per_cm3": {"300 K": 3e+20, "600 K": 4e+20, "900 K": 6e+20}, "seebeck_coefficient_at_that_power_factor_microvolt_per_K": {"300 K": -160, "600 K": -187, "900 K": -191}, "gap_of_these_bands_eV": 6.19}, "structure": {"cell": {"a": 10.273, "b": 3.349, "c": 9.386}, "sites": [["Ca", "4c", 0.089, 0.25, 0.1563], ["Sc", "4c", 0.1085, 0.25, 0.5733], ["B", "4c", 0.1967, 0.25, 0.8649], ["O", "4c", 0.0028, 0.25, 0.3839], ["O", "4c", 0.0636, 0.25, 0.8751], ["O", "4c", 0.2577, 0.25, 0.7339], ["O", "4c", 0.2682, 0.25, 0.9897]], "relaxed_in": "r²SCAN", "starting_structure": "a measured one from the Crystallography Open Database"}, "ground_state": {"method": "r²SCAN", "program": "dft", "energy_above_hull_meV_per_atom": 0, "magnetic_order": "none"}, "notes_on_the_results": {"notes": ["The bands are r²SCAN's, corrected by a fit to HSE06's own levels at 38 k-points. Near the edges the fit misses a point that is left out of it by about 6 meV, on average.", "The bands have a gap of 6.19 eV, against a gap of 4.83 eV in r²SCAN with spin–orbit coupling.", "Within 0.3 eV of their bottom, the conduction bands have minima at Γ (one valley), at the zone-boundary point k = (0.5, 0, 0) (one valley, 0.05 eV higher) and at the zone-boundary point k = (0, 0, 0.5) (one valley, 0.07 eV higher). Here k is in the reciprocal axes of the conventional cell. Near the conduction band's bottom the fit misses one of HSE06's own levels by 41 meV, so a valley there may be only the fit's, and the electrons' masses and coefficients may be well off. Valleys with a barrier of under 15 meV between them count as one.", "The values without an axis are for grains of all orientations side by side. It can conduct under 5% as well along a as it does at best, so the coefficient there is of little use."], "on_the_method": {"known_error": "In our only tests with gaps over 1 eV in r²SCAN, on three oxides and TiCoSb, whose gaps reach 2.2 eV, it fell short of all 14 measured coefficients, typically by a third."}}, "run_times": {"this_property": ["r²SCAN+SOC single point with band energies, 5 runs (28 atoms, 32 k-points): from 19 s (bands at 4 k-points) to 61 s (bands at 32 k-points) on 16 vCPUs (AMD EPYC), summing to 3.5 min.", "Gaussian-process model of a hybrid's correction to the bands, 3 runs: 1 to 4 s each on 4 vCPUs (Intel Xeon), summing to 7 s.", "HSE06+SOC single point with band energies, 3 runs (28 atoms, 12 k-points, light settings): from 1.7 min (bands at 9 k-points) to 3.5 min (bands at 12 k-points) on 32 vCPUs (AMD EPYC), summing to 7.5 min.", "BoltzTraP2, band interpolation and Boltzmann transport (28 atoms, 22 bands, 86 irreducible k-points): 9 s on 4 vCPUs (Intel Xeon).", "BoltzTraP2, band interpolation and search for valleys (28 atoms, 22 bands, 86 irreducible k-points): 4 s on 4 vCPUs (Intel Xeon).", "Together these used 5.0 vCPU-hours."]}}